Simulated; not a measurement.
{"formula": "Sc3Cu4Sn2Si2", "space_group": "Immm", "property": "optical response and colour of a metal", "method": {"name": "r²SCAN", "program": "dft", "known_error": "In our tests on 21 metals, its reflectance near 633 nm missed the measured one by 4 percentage points in the median, but by 19 to 28 in copper, TiN and AuAl₂, and in an earlier test by 38 in VN."}, "notes": ["The spectrum is that of independent particles, without local fields or spin–orbit coupling. The free electrons' damping isn't calculated, but taken as 0.1 eV. The transitions between bands are smeared by 0.1 eV, and their lifetimes, which would smooth peaks and dips, are left out.", "A reflectance is a flat surface's at normal incidence, and the colour is that of its mirror reflection in daylight. They and ε are means over polarisations. The film is free-standing and has that mean ε, and the sunlight is AM1.5G. The sphere is far smaller than the wavelength, and a value for a range is a mean over photon energy.", "r²SCAN puts the filled d bands of Cu too high, so any transitions from them begin too low, in a true metal by some tenths of an eV.", "The lowest plasmon is taken as the first energy at which ε₁ rises through zero with an ε₂ under 2, or under 5 if that zero is sharp. The strongest peak of energy loss can lie far higher. Over 8 eV ε₁ often grazes zero, so the plasmon can be many eV wide, and another zero could have counted. Its energy hasn't been tested against measurement.", "The remaining notes are on the crystal's structure and ground state.", "r²SCAN puts grey tin, the reference for Sn, about 0.1 eV per atom too far below white tin, the metal (against the real difference in Mehl et al., arXiv:2010.07168). So a metal's formation energy can be about 0.1 eV too high for each Sn atom, as our fit to measured intermetallics also finds, with a wide scatter. That changes its energy above the hull only where elemental Sn is a competing phase."], "structure": {"cell": {"a": 4.045, "b": 6.709, "c": 13.603}, "sites": [["Sc", "2a", 0, 0, 0], ["Sc", "4j", 0.5, 0, 0.3669], ["Cu", "8l", 0, 0.307, 0.3142], ["Sn", "4h", 0, 0.206, 0.5], ["Si", "4i", 0, 0, 0.2162]], "relaxed_in": "r²SCAN", "starting_structure": "a calculated one from the Open Quantum Materials Database"}, "values": {"unscreened_plasma_energy_of_free_electrons_eV": 3.08, "least_unscreened_plasma_energy_over_polarisations_eV": 2.36, "polarisation_of_plasmon_and_onset": "along a", "lowest_plasmon_eV": 15.59, "interband_onset_eV": null, "reflectance_percent": {"450 nm": 52, "550 nm": 50, "633 nm": 51, "650 nm": 51}, "permittivity_at_633_nm": {"ε1": 7.8, "ε2": 21}, "interband_ε2": {"0.5 eV": 30, "0.75 eV": 25, "1 eV": 19, "1.25 eV": 17, "1.5 eV": 19, "2 eV": 21, "3 eV": 18, "5 eV": 9.7}, "colour_CIELAB": {"L*": 76, "a*": 1, "b*": -2, "C*": 2}, "sunlight_absorbed_by_an_opaque_piece_percent": 49, "daylight_through_a_10_nm_film_percent": 21, "width_of_hyperbolic_range_eV": 0.0, "absorption_of_a_small_sphere_in_water_um2_per_um3": {"400 to 700 nm": 11, "700 to 1350 nm": 4.5}, "mean_interband_ε2_from_800_to_2500_nm": 21}, "ground_state": {"method": "r²SCAN", "program": "dft", "energy_above_hull_meV_per_atom": 60, "magnetic_order": "none"}, "notes_on_the_results": {"notes": ["The free electrons' plasma energy is 3.08 eV (3.5 along a, 3.3 along b and 2.4 along c). The plasmon is given for light polarised along a, where the crystal conducts best. That polarisation's ε₁ first rises through zero at 0.85 eV, but with an ε₂ of 26 that is too damped to count as a plasmon. The lowest zero that is sharp, or has little loss, is the plasmon at 15.59 eV.", "Up to 8 eV, the mean ε₂ of the transitions between bands has a local peak of 23 at 1.8 eV. For light polarised along a, the ε₂ of the transitions between bands is already over 1 at 0.3 eV, the lowest energy that is looked at, so no onset is given. A clear window, in which it stays under 1 just above the plasmon, is looked for only where the plasmon lies under 5 eV.", "At 633 nm, depending on the polarisation, it reflects 48% along a, 52% along b and 52% along c, a contrast of 4 points.", "The absorption of a small sphere of it in water has no strong, clear peak between 0.5 and 5 eV, but rises to 55 μm² per μm³ by 5 eV. The sphere's plasmon needs ε₁ near −3.5 and a small ε₂.", "From 2.86 eV to 4.70 eV, ε₁ is negative for one polarisation and positive for another, and that is the widest of several such stretches. But to count as hyperbolic it has to be larger in size than ε₂ in both, and no such range is 0.05 eV wide. Within that stretch it comes nearest at 4.34 eV, where ε is −1.7 + 11i along a, 1.4 + 9.5i along b and −0.87 + 12i along c."]}, "run_times": {"this_property": ["r²SCAN single point with independent-particle optics (11 atoms, 432 k-points, 144 bands, k·p interpolation between the k-points): 2.6 min on 4 vCPUs (AMD EPYC)."]}}